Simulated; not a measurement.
{"formula": "Y3Co4B4N3", "space_group": "I4/mmm", "property": "Bader charges", "method": {"name": "r²SCAN, with Bader's analysis of the density", "program": "our DFT code", "known_error": "In our tests on over 100 crystals, our DFT code's and VASP's mean charges of an element differed by 0.01 e in the median, and by about 0.3 e at most, in perchlorates, where our DFT code's match a calculation with all the electrons."}, "notes": ["Sites are numbered by element in the order of the structure's list, and are given only where an element's atoms differ by 0.05 e or more.", "A Bader charge is not an oxidation state: in a salt it's usually smaller, and in an alloy it also counts how the atoms share the space.", "Our own script averages the atoms' charges, and gives any maximum of the density on a bond between two like atoms of a non-metal or metalloid to those atoms.", "Electrons between the atoms, as in an electride, count as an atom's unless the density has a maximum there."], "values": {"mean_charges_e": {"Y": 1.93, "Co": -0.19, "B": 0.34, "N": -2.13}, "charges_of_unlike_sites_e": {"Y1": 1.89, "Y2": 1.94, "N1": -2.22, "N2": -2.08}, "mean_basin_volumes_Å3": {"Y": 12.7, "Co": 11.6, "B": 6.6, "N": 13.4}}, "structure": {"cell": {"a": 3.466, "c": 25.137}, "sites": [["Y", "2a", 0, 0, 0], ["Y", "4e", 0, 0, 0.3001], ["Co", "8g", 0, 0.5, 0.1017], ["B", "4e", 0, 0, 0.1457], ["B", "4e", 0, 0, 0.4405], ["N", "2b", 0, 0, 0.5], ["N", "4e", 0, 0, 0.2061]], "relaxed_in": "r²SCAN", "starting_structure": "a calculated one, made by putting other elements into a structure from the Materials Project or the Crystallography Open Database and relaxing it with the learned potential PET-OMat"}, "ground_state": {"method": "r²SCAN", "program": "our DFT code", "energy_above_hull_meV_per_atom": 34, "magnetic_order": "none"}, "run_times": {"this_property": ["Our DFT code, r²SCAN single point with Bader charges (14 atoms, 675 k-points): 37 s on 4 vCPUs (AMD EPYC)."]}}